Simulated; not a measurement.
{"formula": "HfCuBi", "space_group": "I4/mmm", "property": "optical response and colour of a metal", "method": {"name": "r²SCAN+rVV10", "program": "dft", "known_error": "In our tests on 21 metals, its reflectance near 633 nm missed the measured one by 4 percentage points in the median, but by 19 to 28 in copper, TiN and AuAl₂, and in an earlier test by 38 in VN."}, "notes": ["The spectrum is that of independent particles, without local fields or spin–orbit coupling. The free electrons' damping isn't calculated, but taken as 0.1 eV. The transitions between bands are smeared by 0.1 eV, and their lifetimes, which would smooth peaks and dips, are left out.", "A reflectance is a flat surface's at normal incidence, and the colour is that of its mirror reflection in daylight. They and ε are means over polarisations. The film is free-standing and has that mean ε, and the sunlight is AM1.5G. The sphere is far smaller than the wavelength, and a value for a range is a mean over photon energy.", "r²SCAN+rVV10 puts the filled d bands of Cu too high, so any transitions from them begin too low, in a true metal by some tenths of an eV. Local fields would change ε most for light polarised perpendicular to its layers.", "The lowest plasmon is taken as the first energy at which ε₁ rises through zero with an ε₂ under 2, or under 5 if that zero is sharp. The strongest peak of energy loss can lie far higher. Over 8 eV ε₁ often grazes zero, so the plasmon can be many eV wide, and another zero could have counted. Its energy hasn't been tested against measurement."], "values": {"unscreened_plasma_energy_of_free_electrons_eV": 3.55, "least_unscreened_plasma_energy_over_polarisations_eV": 1.16, "polarisation_of_plasmon_and_onset": "across c", "lowest_plasmon_eV": 14.08, "interband_onset_eV": null, "reflectance_percent": {"450 nm": 55, "550 nm": 53, "633 nm": 59, "650 nm": 59}, "permittivity_at_633_nm": {"ε1": -4.8, "ε2": 22}, "interband_ε2": {"0.5 eV": 42, "0.75 eV": 26, "1 eV": 44, "1.25 eV": 39, "1.5 eV": 34, "2 eV": 21, "3 eV": 14, "5 eV": 8.8}, "plasmonic_quality_−ε1/ε2_at_633_nm": 0.22, "colour_CIELAB": {"L*": 79, "a*": 3, "b*": 0, "C*": 3}, "sunlight_absorbed_by_an_opaque_piece_percent": 42, "daylight_through_a_10_nm_film_percent": 22, "width_of_hyperbolic_range_eV": 0.0, "absorption_of_a_small_sphere_in_water_um2_per_um3": {"400 to 700 nm": 12, "700 to 1350 nm": 4.0}, "mean_interband_ε2_from_800_to_2500_nm": 36}, "structure": {"cell": {"a": 3.162, "c": 26.628}, "sites": [["Hf", "4e", 0, 0, 0.1668], ["Cu", "4e", 0, 0, 0.2723], ["Bi", "4e", 0, 0, 0.4213]], "relaxed_in": "r²SCAN+rVV10", "starting_structure": "a calculated one from the Alexandria database"}, "ground_state": {"method": "r²SCAN+rVV10", "program": "dft", "energy_above_hull_meV_per_atom": 106, "magnetic_order": "none"}, "notes_on_the_results": {"notes": ["The free electrons' plasma energy is 3.55 eV (4.3 across c and 1.2 along c). The plasmon is given for light polarised across c, where the crystal conducts best. That polarisation's ε₁ first rises through zero at 0.73 eV, but with an ε₂ of 32 that is too damped to count as a plasmon. The lowest zero that is sharp, or has little loss, is the plasmon at 14.08 eV.", "Up to 8 eV, the mean ε₂ of the transitions between bands has a local peak of 42 at 1.0 eV. For light polarised across c, the ε₂ of the transitions between bands is already over 1 at 0.3 eV, the lowest energy that is looked at, so no onset is given. A clear window, in which it stays under 1 just above the plasmon, is looked for only where the plasmon lies under 5 eV.", "At 633 nm, by axis, ε is −12 + 27i across c and 9.0 + 13i along c. Depending on the polarisation, it reflects 67% across c and 41% along c, a contrast of 27 points by the unrounded values.", "The absorption of a small sphere of it in water has no strong, clear peak between 0.5 and 5 eV, but rises to 55 μm² per μm³ by 5 eV. The sphere's plasmon needs ε₁ near −3.5 and a small ε₂.", "From 1.41 eV to 5.56 eV, ε₁ is negative for one polarisation and positive for another, and that is the widest of several such stretches. But to count as hyperbolic it has to be larger in size than ε₂ in both, and no such range is 0.05 eV wide. Within that stretch it comes nearest at 4.43 eV, where ε is −5.5 + 9.5i across c and 5.1 + 9.0i along c."]}, "run_times": {"this_property": ["r²SCAN+rVV10 single point with independent-particle optics (6 atoms, 484 k-points, 242-point k-mesh for the optics, 110 bands, k·p interpolation between the k-points): 2.0 min on 4 vCPUs (AMD EPYC)."]}}